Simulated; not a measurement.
{"formula": "Ag2InGa6", "space_group": "C2/m", "property": "electric field gradients and quadrupole couplings", "method": {"name": "r²SCAN", "program": "dft", "known_error": "In our tests on 74 crystals, 83 quadrupole couplings of various elements lay typically 10% from the measured ones, and within 25% four times in five, though small ones can be far off."}, "notes": ["The gradients are for atoms at rest. Vzz is the tensor's principal value of largest size. A coupling is the size of eQVzz/h, for the isotope's tabulated quadrupole moment Q (Stone, IAEA, INDC(NDS)-0833, 2021). A site's number counts its element's sites in the structure's order.", "Spin–orbit coupling is left out, which can move the gradients at and beside In. In our tests it moved some heavy elements' by next to nothing, and Bi's in Bi₂Se₃ by over half."], "caution": "Some of these results are doubtful; see the notes after them.", "structure": {"cell": {"a": 11.299, "b": 5.412, "c": 6.136, "beta": 112.39}, "sites": [["Ag", "4i", 0.4013, 0, 0.1007], ["In", "2a", 0, 0, 0], ["Ga", "4h", 0, 0.237, 0.5], ["Ga", "8j", 0.2392, 0.2499, 0.2835]], "relaxed_in": "r²SCAN", "starting_structure": "a calculated one from the Alexandria database"}, "values": {"sites": {"Ag": {"Vzz_1e21_V_per_m2": -6.17, "asymmetry": 0.4}, "In": {"Vzz_1e21_V_per_m2": 13.4, "asymmetry": 0.4, "isotope": "115In", "quadrupole_coupling_size_MHz": 249, "highest_NQR_line_MHz": 41.0}, "Ga1": {"Vzz_1e21_V_per_m2": 6.43, "asymmetry": 0.08, "Vzz_axis": "at 90° to its shortest bond (to Ga)", "isotope": "69Ga", "quadrupole_coupling_size_MHz": 26.6, "highest_NQR_line_MHz": 13.3}, "Ga2": {"Vzz_1e21_V_per_m2": 5.1, "asymmetry": 0.78, "Vzz_axis": "at 65° to its shortest bond (to Ga)", "isotope": "69Ga", "quadrupole_coupling_size_MHz": 21.1, "highest_NQR_line_MHz": 11.6}}}, "ground_state": {"method": "r²SCAN", "program": "dft", "energy_above_hull_meV_per_atom": 99, "magnetic_order": "none"}, "notes_on_the_results": {"notes": ["By Löwdin's projections, Ga1's p orbital along the axis of Vzz holds 0.56 electrons, and the two across it 0.73 each on average; Ga2's p orbital along the axis of Vzz holds 0.62 electrons, and the two across it 0.71 each on average. These counts move charge from anions to cations, so they compare only between sites with like neighbours, and to about 0.03 electron. In our tests an imbalance of under 0.2 electron followed the gradient poorly.", "At Ag and In, a coarser mesh of k-points may change the gradient by up to a quarter, or by 0.04 × 10²¹ V/m² where it is small."]}, "run_times": {"this_property": ["r²SCAN single point with electric field gradients, 2 runs (9 atoms): 22 s (1,188 k-points) and 34 s (2,400 k-points) on 16 vCPUs (AMD EPYC).", "r²SCAN single point (9 atoms, 540 k-points): 14 s on 16 vCPUs (AMD EPYC).", "Together these used 19 vCPU-minutes."]}}